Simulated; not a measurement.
{"formula": "Ba3In2O5F2", "space_group": "I4/mmm", "property": "Seebeck coefficient against doping and temperature", "of": {"carriers": "holes"}, "method": {"name": "Boltzmann equation at a constant relaxation time, on r²SCAN's bands with spin–orbit coupling", "program": "The DFT code and BoltzTraP2 26.3.1", "known_error": "In our only tests with gaps over 1 eV in r²SCAN, on three oxides and TiCoSb, whose gaps reach 2.2 eV, it fell short of all 14 measured coefficients, typically by a third. Our checks add no k-points between the lines that a note describes, so a value can occasionally be off by several times what they show, above all where many bands cross near an edge, as in a supercell."}, "notes": ["Each mass is that of one parabolic band with as many holes and the same conductivity or Seebeck coefficient.", "While one sign of carrier conducts, the coefficient depends on how the relaxation time changes with energy, and not on its length. The second set of values has scattering in proportion to the density of states, which in doped crystals missed measurements by more, nearly always falling short, and sometimes had the wrong sign.", "The highest power factor is sought among the dopings of 10¹⁷ to 10²¹ per cm³ that give the coefficient the carriers' own sign, and leave the Fermi level within 0.5 eV of the gap.", "Doping only moves the Fermi level in the static crystal's bands, which is crude at 10²¹ per cm³. Phonon drag and polarons are left out, and whether the crystal can be so doped or so heated isn't calculated.", "The remaining notes are on the crystal's structure and ground state.", "The gap of an oxide of Zn, Cd, In or tetravalent Sn in r²SCAN is often half the real one."], "caution": "Some of these results are doubtful; see the notes after them.", "values": {"net_doping_per_cm3": [1e+18, 1e+19, 1e+20, 1e+21], "seebeck_coefficient_microvolt_per_K": {"300 K": [570, 371, 174, 28], "600 K": [629, 431, 233, 56], "900 K": [665, 467, 269, 85]}, "seebeck_coefficient_with_scattering_by_density_of_states_microvolt_per_K": {"300 K": [566, 367, 170, 18], "600 K": [621, 422, 224, 36], "900 K": [649, 451, 252, 53]}, "seebeck_coefficient_by_axis_microvolt_per_K": {"a": {"300 K": [570, 371, 174, 28], "600 K": [629, 431, 233, 56], "900 K": [665, 467, 269, 85]}, "c": {"300 K": [null, null, null, null], "600 K": [null, null, null, null], "900 K": [null, null, null, null]}}, "conductivity_over_relaxation_time_1e18_per_ohm_m_s": {"300 K": [0.034, 0.34, 3.4, 29], "600 K": [0.033, 0.33, 3.2, 28], "900 K": [0.031, 0.31, 3.0, 26]}, "conductivity_over_relaxation_time_by_axis_1e18_per_ohm_m_s": {"a": {"300 K": [0.051, 0.51, 5.0, 43], "600 K": [0.049, 0.49, 4.8, 41], "900 K": [0.046, 0.46, 4.6, 39]}, "c": {"300 K": [null, null, null, null], "600 K": [null, null, null, null], "900 K": [null, null, null, null]}}, "fermi_level_below_the_valence_band_top_eV": {"300 K": [-0.12, -0.06, 0.01, 0.23], "600 K": [-0.28, -0.16, -0.03, 0.23], "900 K": [-0.45, -0.27, -0.08, 0.21]}, "conductivity_mass_in_electron_masses": {"300 K": [0.83, 0.83, 0.84, 0.98], "600 K": [0.87, 0.87, 0.88, 1.0], "900 K": [0.92, 0.92, 0.93, 1.1]}, "seebeck_mass_in_electron_masses": {"300 K": [1.8, 1.8, 1.6, 0.92], "600 K": [1.4, 1.4, 1.4, 0.95], "900 K": [1.3, 1.3, 1.2, 0.99]}, "highest_power_factor_over_relaxation_time_1e10_W_per_m_K2_s": {"300 K": 10, "600 K": 19, "900 K": 27}, "doping_at_that_power_factor_per_cm3": {"300 K": 1e+20, "600 K": 2e+20, "900 K": 3e+20}, "seebeck_coefficient_at_that_power_factor_microvolt_per_K": {"300 K": 168, "600 K": 171, "900 K": 174}, "gap_of_these_bands_eV": 2.42}, "structure": {"cell": {"a": 4.2, "c": 22.729}, "sites": [["Ba", "2a", 0, 0, 0], ["Ba", "4e", 0, 0, 0.1765], ["In", "4e", 0, 0, 0.4082], ["O", "2b", 0, 0, 0.5], ["O", "8g", 0, 0.5, 0.1039], ["F", "4e", 0, 0, 0.296]], "relaxed_in": "r²SCAN", "starting_structure": "a calculated one from the Materials Project"}, "ground_state": {"method": "r²SCAN", "program": "dft", "energy_above_hull_meV_per_atom": 10, "magnetic_order": "none"}, "notes_on_the_results": {"notes": ["The bands have a gap of 2.42 eV, against a gap of 2.42 eV without spin–orbit coupling.", "Within 0.3 eV of their top, the valence bands have maxima at the zone-boundary point k = (0.5, 0.5, 0) (one valley, shared by 2 bands). Here k is in the reciprocal axes of the conventional cell. Valleys with a barrier of under 15 meV between them count as one. Where two bands cross, the interpolation can make the crossing look like a valley.", "The sums count the calculated bands' states within 1.2 eV of the band edges, with BoltzTraP2's limit on the Fermi function's argument (fd._FD_XMAX) set to 60. For the second set, our script finds the mean squared velocity at each energy in bins of 0.005 meV, on up to eight randomly shifted k-meshes.", "BoltzTraP2 interpolated the bands from 214 k-points that symmetry leaves distinct, and misses further points near the edges by about 1 meV. The crystal's lattice planes lie up to 11.4 Å apart, so each k-point near a band edge was put on a line of 12 across the zone, at right angles to those planes. As a check, the sums were repeated with lines of half as many, and with a Fourier series that is smoother from one line to the next, each time with other random shifts. That changes the given tables of Seebeck coefficients and conductivities by 3% or less, with a coefficient's size taken as at least 86 μV/K and at most 500. Any that it changes by over 5%, or doesn't give, is null, as is an axis's coefficient wherever its conductivity is. So is any mass or power factor that rests on one, or itself changes by over 10%, or whose best doping isn't settled.", "The values without an axis are for grains of all orientations side by side. It can conduct under 5% as well along c as it does at best, so the coefficient there is of little use."]}, "run_times": {"this_property": ["r²SCAN+SOC single point with band energies, 3 runs (12 atoms, 49 k-points): from 12 s (bands at 41 k-points) to 21 s (bands at 84 k-points) on 16 vCPUs (AMD EPYC), summing to 48 s.", "r²SCAN+SOC single point with band energies (12 atoms, 49 k-points, bands at 105 k-points): 3.1 min on 4 vCPUs (Intel Xeon).", "BoltzTraP2, band interpolation and Boltzmann transport, 3 runs (12 atoms, 9 bands): from 9 s (151 irreducible k-points) to 14 s (214 irreducible k-points) on 4 vCPUs (AMD EPYC), summing to 37 s.", "BoltzTraP2, band interpolation and search for valleys (12 atoms, 9 bands, 115 irreducible k-points): 3 s on 4 vCPUs (Intel Xeon).", "Together these used 28 vCPU-minutes."]}}